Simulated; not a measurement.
{"reaction": "Zr(tBu)(NMe2)3 → ZrH(NMe2)3 + Me2C=CH2", "what": "β-Hydride elimination from tBu in (tert-butyl)tris(dimethylamido)zirconium, in the gas", "ligands": {"tBu": "tert-butyl", "NMe2": "dimethylamido"}, "about": "Each species is calculated as one uncharged molecule in vacuum, in its lowest form found, whatever its form in a real solid, liquid or vapour. Molecules are chosen to fill series, and some have never been made.", "series": ["β-Hydride elimination from tBu in M(tBu)(NMe2)3, in the gas", "β-Hydride elimination from X in Zr(NMe2)3X, in the gas", "β-Hydride elimination from tBu in Zr(tBu)Z3, in the gas"], "method": {"program": "The DFT code, in Gaussian basis sets, with all electrons and scalar relativity (X2C).", "structures": "Shapes, conformers and spins were searched with the learned potential OrbMol-v2. The lowest few of each spin were then relaxed in PBE0-D3(BJ), which also gave the harmonic vibrations. That used x2c-TZVPPall on C and H, and the energies' basis on other atoms.", "energies": "Single points on those structures, each with a search for lower electronic states, in x2c-TZVPPall (quadruple zeta from K on) with added diffuse functions, and with no counterpoise correction. Open shells are unrestricted, and so is a singlet where that lowers it. Each species has the spin that is lowest in ωB97M-V, which is the main method. ωB97M(2) is a double hybrid.", "CCSD(T)": "On restricted Hartree–Fock orbitals, in x2c-TZVPPall, plus MP2's change on going to x2c-QZVPPall with added diffuse functions. Hf to Hg instead have cc-pwCVTZ-PP and cc-pwCVQZ-PP, with core potentials. The valence is correlated, with any shells just under it, and the rest is frozen. It isn't extrapolated to a complete basis.", "thermal_terms": "An ideal gas at 1 bar, of rigid rotors with PBE0-D3(BJ)'s unscaled harmonic vibrations. The entropy of modes under about 100 cm⁻¹ is damped by Grimme's formula. Only one conformer counts, so entropies and free energies of floppy molecules are rough. All the methods share these terms, and the spin–orbit shift.", "charges_and_bond_orders": "Intrinsic charges and spin populations come from the DFT code's own form of intrinsic atomic orbitals, and bond orders are Wiberg–Mayer indices in similar orbitals.", "spin_orbit_coupling": "Its shift is that of self-consistent two-component PBE0, in a triple-zeta basis with spin–orbit core potentials on heavy atoms. A light degenerate radical has its first-order lowering instead, and a free F, Cl or Br atom has its hydride's shift plus that lowering (an atom's from the DFT code's built-in PBE atom)."}, "check_against_measurements": "This kind of step is unchecked, as the check had no such case. On 16 measured enthalpies of reductive elimination (of H2, CH4, SiH4 or a halogen, mostly from groups 13 and 14), ωB97M-V is off by a mean of 11 kJ/mol (3.7%), and passes the marks that were set beforehand.", "check_of_the_search": "Of 139 random reactions that were searched again, with 2.5 times the effort and other random starts, 0 of 263 species and 2 of 32 saddles came out over 4 kJ/mol lower. The largest fall in a barrier was 41 kJ/mol (13%). The reaction enthalpies moved by a mean of 0.1 kJ/mol (0.04%). That leaves out 1 whose repeat hadn't ended.", "products_less_reactants": {"enthalpy_at_298_K_kJ_per_mol": {"ωB97M-V": 86.1, "PBE0-D3(BJ)": 98.4, "r²SCAN-D4": 89.6, "ωB97M(2)": 88.6, "CCSD(T)": 89.4}, "agreement": "The 5 values agree on its sign. They span 12 kJ/mol, or 14% of ωB97M-V's.", "its_parts_kJ_per_mol": {"ωB97M-V electronic energy": 102.0, "spin–orbit shift": 0.0, "PBE0-D3(BJ) zero-point energy": -16.1, "heating to 298 K": 0.1}, "PBE0-D3(BJ)_entropy_at_298_K_J_per_mol_K": 179, "ωB97M-V_Gibbs_energy_at_1_bar_kJ_per_mol": {"298 K": 33, "500 K": -5, "700 K": -43}, "D3(BJ)_dispersion's_part_of_PBE0's_value_kJ_per_mol": 28.4}, "barrier": {"path": "One step, in the reactant's spin, in which a hydrogen moves from the ligand's β carbon to the centre, through a four-membered ring. No other mechanism was searched, and one may be faster.", "search": "It's the lowest found in 40 tries with the learned potential OrbMol-v2, refined in PBE0-D3(BJ). Only the potential's own saddle, which lies close by, was followed downhill to both sides.", "check_against_measurements": "This reaction counts as unchecked, as the check had too few cases like it. A check on 9 measured activation energies (of β-hydride elimination from alkyls of B, Al and Ga, and of the decay of SiH4, Si2H6 and GeH4) missed its marks, as only 5 gave a saddle in PBE0. With ωB97M-V added for such saddles, 9 of the same cases give one, and ωB97M-V is off by a mean of 10 kJ/mol (6.3%), and most on Si2H6, whose saddle lies under its products. Its changes between like molecules are 83% off, and too few are clear for a verdict.", "from_the_separate_reactants_to_the_saddle_without_tunnelling": {"enthalpy_at_298_K_kJ_per_mol": {"ωB97M-V": 127.9, "PBE0-D3(BJ)": 125.9, "r²SCAN-D4": 119.2, "ωB97M(2)": 131.2, "CCSD(T)": 131.0}, "agreement": "The 5 values agree on its sign. They span 12 kJ/mol, or 9% of ωB97M-V's.", "its_parts_kJ_per_mol": {"ωB97M-V electronic energy": 141.7, "spin–orbit shift": 0.0, "PBE0-D3(BJ) zero-point energy": -12.4, "heating to 298 K": -1.5}, "PBE0-D3(BJ)_entropy_at_298_K_J_per_mol_K": -4, "ωB97M-V_Gibbs_energy_at_1_bar_kJ_per_mol": {"298 K": 129, "500 K": 129, "700 K": 130}, "D3(BJ)_dispersion's_part_of_PBE0's_value_kJ_per_mol": -2.1}, "saddle_in_PBE0-D3(BJ)": {"imaginary_wavenumber_cm⁻¹": 274, "breaking": [{"bond": "C–H", "length_Å": 1.805, "order": 0.25}, {"bond": "Zr–C", "length_Å": 2.56, "order": 0.32}], "forming": [{"bond": "Zr–H", "length_Å": 1.888, "order": 0.58}], "moving_hydrogen's_intrinsic_charge_e": -0.19, "centre's_intrinsic_charge_e": 1.24, "atoms_Å": "Zr 0.000 0.000 0.000; C -1.893 0.776 -1.650; C -1.065 1.843 -1.422; C -1.261 2.777 -0.265; C -0.127 2.321 -2.493; H -1.178 -0.826 -1.223; H -2.740 0.588 -0.998; H -1.964 0.328 -2.632; H -2.023 2.428 0.431; H -0.332 2.944 0.297; H -1.557 3.766 -0.634; H 0.802 2.708 -2.073; H 0.128 1.526 -3.196; H -0.593 3.131 -3.066; C 1.535 -2.236 1.028; N 0.553 -1.982 0.000; C 0.245 -3.176 -0.730; H 2.489 -2.594 0.610; H 1.762 -1.327 1.598; H 1.189 -2.989 1.752; H -0.491 -2.966 -1.505; H -0.166 -3.964 -0.077; H 1.139 -3.606 -1.211; C 2.631 0.438 -1.507; N 1.839 0.864 -0.385; C 2.467 1.918 0.358; H 2.153 -0.404 -2.017; H 3.631 0.104 -1.193; H 2.776 1.237 -2.251; H 1.881 2.180 1.245; H 3.470 1.632 0.708; H 2.588 2.840 -0.235; C -0.688 1.297 2.819; N -0.857 0.247 1.854; C -1.683 -0.820 2.368; H -0.030 2.084 2.443; H -1.645 1.773 3.084; H -0.247 0.923 3.756; H -1.774 -1.626 1.635; H -1.263 -1.254 3.288; H -2.698 -0.470 2.609"}}, "rates": {"method": "Transition-state theory for this one path, with no tunnelling or recrossing. It's capped where the step or its reverse would outrun the collisions of hard spheres 5 Å across. It's the forward rate alone, in the high-pressure limit, so a small molecule at a reactor's pressure can be far slower, and a surface far faster. The rates aren't checked against measurements, and an error of 10 kJ/mol changes one 8-fold at 300 °C. The methods share their entropies, whose error can be tenfold too, and isn't in the spread.", "200 °C": {"log10_of_the_rate_per_s": {"ωB97M-V": -1.3, "PBE0-D3(BJ)": -1.1, "r²SCAN-D4": -0.3, "ωB97M(2)": -1.6, "CCSD(T)": -1.6}, "spread_across_methods_in_powers_of_ten": 1.3, "in_ωB97M-V": {"set_by": "the saddle", "ΔH_kJ_per_mol": 127, "log10_of_the_prefactor_of_exp(−ΔH/RT)_per_s": 12.8}}, "300 °C": {"log10_of_the_rate_per_s": {"ωB97M-V": 1.3, "PBE0-D3(BJ)": 1.5, "r²SCAN-D4": 2.1, "ωB97M(2)": 1.0, "CCSD(T)": 1.0}, "spread_across_methods_in_powers_of_ten": 1.1, "in_ωB97M-V": {"set_by": "the saddle", "ΔH_kJ_per_mol": 127, "log10_of_the_prefactor_of_exp(−ΔH/RT)_per_s": 12.9}}, "400 °C": {"log10_of_the_rate_per_s": {"ωB97M-V": 3.1, "PBE0-D3(BJ)": 3.2, "r²SCAN-D4": 3.8, "ωB97M(2)": 2.8, "CCSD(T)": 2.8}, "spread_across_methods_in_powers_of_ten": 0.9, "in_ωB97M-V": {"set_by": "the saddle", "ΔH_kJ_per_mol": 127, "log10_of_the_prefactor_of_exp(−ΔH/RT)_per_s": 12.9}}}, "species": [{"species": "Zr(tBu)(NMe2)3", "name": "(tert-butyl)tris(dimethylamido)zirconium", "formula": "C10H27N3Zr", "spin": "singlet", "starts_relaxed": {"by the learned potential": 40, "by DFT, until clearly higher": 2}, "in_PBE0-D3(BJ)": {"bonds_to_the_centre": [{"ligand": "tBu", "count": 1, "distances_Å": {"Zr–C": 2.288}, "bond_order": 0.7, "relaxed_force_constant_N_per_m": 152, "ligand's_intrinsic_charge_e": -0.42}, {"ligand": "NMe2", "count": 3, "distances_Å": {"Zr–N": 2.04}, "bond_order": 1.0, "relaxed_force_constant_N_per_m": 280, "ligand's_intrinsic_charge_e": -0.31}], "angles_degrees": {"C–Zr–N": [105], "N–Zr–N": [114]}, "centre's_charge_e": {"intrinsic": 1.34, "Bader": 2.3}, "dipole_moment_D": 1.86, "highest_filled_level_eV": -5.52, "orbital_gap_eV": 5.19, "zero_point_energy_kJ_per_mol": 954.7, "entropy_at_298_K_J_per_mol_K": 636, "strongest_harmonic_infrared_bands_[cm⁻¹,km/mol]": [[981, 355], [1290, 153], [2962, 548], [2970, 460], [3005, 263]], "atoms_Å": "Zr 0.000 0.000 0.000; C -2.506 0.312 -1.881; C -1.199 1.056 -1.637; C -1.510 2.485 -1.209; C -0.392 1.087 -2.929; H -2.339 -0.702 -2.256; H -3.116 0.238 -0.974; H -3.119 0.830 -2.636; H -2.147 2.520 -0.320; H -0.603 3.060 -0.994; H -2.050 3.025 -2.003; H 0.528 1.669 -2.828; H -0.118 0.083 -3.270; H -0.971 1.553 -3.743; C 1.479 -2.557 -1.164; N 0.290 -1.896 -0.697; C -0.874 -2.742 -0.783; H 1.394 -2.851 -2.221; H 2.350 -1.907 -1.066; H 1.686 -3.471 -0.590; H -1.772 -2.217 -0.438; H -0.770 -3.648 -0.168; H -1.072 -3.064 -1.815; C 2.643 1.014 -0.939; N 1.724 1.077 0.171; C 2.194 1.946 1.217; H 2.263 0.361 -1.733; H 3.625 0.621 -0.637; H 2.808 2.002 -1.392; H 1.494 1.961 2.055; H 3.167 1.618 1.609; H 2.319 2.980 0.865; C -1.381 1.387 2.251; N -1.182 0.086 1.661; C -1.907 -0.943 2.357; H -0.836 2.160 1.698; H -2.440 1.682 2.247; H -1.031 1.424 3.293; H -1.723 -1.921 1.909; H -1.607 -1.005 3.413; H -2.992 -0.763 2.339"}}, {"species": "ZrH(NMe2)3", "name": "tris(dimethylamido)hydridozirconium", "formula": "C6H19N3Zr", "spin": "singlet", "starts_relaxed": {"by the learned potential": 32, "by DFT, until clearly higher": 1}, "in_PBE0-D3(BJ)": {"bonds_to_the_centre": [{"ligand": "H", "count": 1, "distances_Å": {"Zr–H": 1.895}, "bond_order": 0.79, "relaxed_force_constant_N_per_m": 138, "ligand's_intrinsic_charge_e": -0.39}, {"ligand": "NMe2", "count": 3, "distances_Å": {"Zr–N": 2.027}, "bond_order": 1.02, "relaxed_force_constant_N_per_m": 295, "ligand's_intrinsic_charge_e": -0.29}], "angles_degrees": {"H–Zr–N": [106], "N–Zr–N": [112]}, "centre's_charge_e": {"intrinsic": 1.26, "Bader": 2.29}, "dipole_moment_D": 2.25, "highest_filled_level_eV": -6.14, "orbital_gap_eV": 5.85, "zero_point_energy_kJ_per_mol": 655.4, "entropy_at_298_K_J_per_mol_K": 526, "strongest_harmonic_infrared_bands_[cm⁻¹,km/mol]": [[569, 270], [977, 373], [1570, 390], [2975, 400], [3013, 220]], "atoms_Å": "Zr 0.000 0.000 0.000; H -0.863 1.528 0.715; C 2.307 0.730 -2.099; N 0.935 0.617 -1.690; C 0.005 1.064 -2.700; H 2.513 0.130 -2.997; H 2.577 1.770 -2.335; H 2.974 0.381 -1.309; H 0.076 0.467 -3.621; H -1.031 0.986 -2.342; H 0.164 2.116 -2.969; C 1.421 -1.821 2.222; N 1.306 -0.637 1.416; C 2.342 0.332 1.683; H 1.364 -1.590 3.295; H 2.378 -2.335 2.051; H 0.622 -2.526 1.987; H 2.207 1.232 1.068; H 3.345 -0.063 1.465; H 2.333 0.666 2.729; C -1.991 -1.968 -1.564; N -1.457 -1.359 -0.378; C -2.120 -1.797 0.829; H -3.058 -1.741 -1.695; H -1.894 -3.063 -1.536; H -1.461 -1.614 -2.451; H -1.702 -1.291 1.711; H -3.193 -1.565 0.816; H -2.011 -2.878 0.992"}}, {"species": "Me2C=CH2", "name": "isobutene", "formula": "C4H8", "smiles": "C=C(C)C", "spin": "singlet"}], "run_times": ["search over shapes, conformers and spins, with the learned potential OrbMol-v2, 3 runs (12 to 41 atoms): 18 to 566 s each on 4 vCPUs (AMD EPYC, Intel Xeon).", "PBE0-D3(BJ) relaxations and vibrations, in the DFT code, 2 runs (29 to 41 atoms): 137 to 671 s each on 16 vCPUs (AMD EPYC).", "single points in four functionals, with PBE0's charges and bond orders, in the DFT code, 3 runs (29 to 41 atoms): 167 to 393 s each on 16 vCPUs (AMD EPYC).", "PBE0-D3(BJ) relaxations and vibrations, in the DFT code (12 atoms): 16 s on 4 vCPUs (AMD EPYC).", "single points in four functionals, with PBE0's charges and bond orders, in the DFT code (12 atoms): 53 s on 4 vCPUs (AMD EPYC).", "PBE0 single points without and with spin–orbit coupling, in the DFT code, 2 runs (41 atoms): 45 to 48 s each on 16 vCPUs (AMD EPYC).", "CCSD(T) in a triple-zeta basis, and MP2 in a quadruple-zeta one, in the DFT code, 3 runs (29 to 41 atoms): 46 to 138 s each on one H200.", "PBE0 single points without and with spin–orbit coupling, in the DFT code (29 atoms): 17 s on 8 vCPUs (AMD EPYC).", "PBE0 single points without and with spin–orbit coupling, in the DFT code (12 atoms): 4 s on 4 vCPUs (AMD EPYC).", "CCSD(T) in a triple-zeta basis, and MP2 in a quadruple-zeta one, in the DFT code (12 atoms): 16 s on 8 vCPUs (AMD EPYC).", "search for the saddle point, with the learned potential OrbMol-v2 (41 atoms): 2,521 s on 4 vCPUs (AMD EPYC).", "PBE0-D3(BJ) saddle search and vibrations, in the DFT code (41 atoms): 489 s on 16 vCPUs (AMD EPYC)."]}